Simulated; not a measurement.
{"subject": "Diffusion of O along the Σ5 (310)[001] symmetric tilt boundary of Al (fcc)", "series": ["Solutes and the host's own atoms diffusing along the Σ5 (310)[001] symmetric tilt boundary of Al (fcc), in which the moving element changes", "Diffusion of O along grain boundaries of Al (fcc), in which the boundary changes", "Diffusion of O along the Σ5 (310)[001] symmetric tilt boundary of metals, in which the host changes"], "method": "Plane-wave PAW r²SCAN, at a cutoff of 540 eV, with no spin–orbit coupling, zero-point energy, tunnelling or entropy. The periodic cell has 176 sites and one defect, 10.2 Å from its images. Its size is fixed, as are the atoms at its second boundary, 14.3 Å away. The perfect crystal's cell has 108 sites, and meshes that are about as dense. A learned potential proposed the defect's forms and the hops between them, some of several atoms at once, within about 4.5 Å of the boundary. An optimiser of ours then relaxed on r²SCAN's forces the forms that might be lowest, and the forms and saddles of the lowest routes, aiming at 0.03 eV/Å, on 4 k-points and with a Gaussian smearing of 0.25 eV. Those runs had no spin. Hops in which atoms pass from site to site in a ring round the cell were left out. Each relaxed hop was traced from end to end, in steps that move no atom by more than about 1 Å, so a short one may have no points but its ends and its top. No frequencies were calculated. Each energy is a single point on 19 k-points, with a search for lower electronic states, extrapolated from a smearing of 0.15 eV. There the program solves a few k-points and interpolates to the rest, and the search's trials take a coarser mesh. The other methods are such single points on r²SCAN's deciding structures, on 19 k-points, scaled to their own volume of Al: PBEsol (510 eV, lengths × 1.0048) and RPBE (510 eV, lengths × 1.0177). Lengths, charges and moments are r²SCAN's. A route is a chain of hops that carries O on without end, at least partly along the named direction, and its migration barrier is its highest point over that defect's lowest form. Each activation energy counts from the lowest state in its own cell, so where the boundary binds the mover it can have a higher one than the crystal and still carry more. An activation energy adds the cost of forming that defect from the lowest state of O in the same cell, with the host's atoms taken from or given to the perfect crystal. O was made to travel only as an interstitial.", "known_errors": "In random cases without a gap, a second search, twice as hard and on another potential, changed the easiest direction's value by 0.03 eV on average (2% of the mean value), and by over 0.1 eV in 4 of 32, and the other direction's by 0.02 eV on average (1% of the mean value), and by over 0.1 eV in 3 of 32. In tests, mostly of metals' grain boundaries, a new search in a cell of about twice the area changed the easiest direction's value by 0.15 eV on average (8% of the mean value), and by over 0.1 eV in 7 of 12, and the other direction's by 0.13 eV on average (6% of the mean value), and by over 0.1 eV in 3 of 11. One ordered boundary or interface at 0 K isn't a real one, which is more disordered and has many routes.", "lab_check": "This sort missed its lab check, of activation energies in metals. Differences between guests in one metal were off by 0.41 eV, or 148% of their measured size. Differences between metals' self-diffusion were off by 0.50 eV, or 54% of their measured size. Most guests' measurements are of the triple product, which includes segregation, and were compared with the route's top over the guest in the perfect crystal. The median of three of our higher-energy boundaries stood for a polycrystal. Each was taken in its easiest direction, though a real polycrystal needs the harder ones too.", "clean_boundary": {"method": "r²SCAN", "crystal": "fcc", "sigma": 5, "disorientation_deg": 36.87, "energy_J_m2": 0.631, "excess_volume_A": 0.43, "work_of_separation_J_m2": 1.7, "roomiest_hole_radius_A": 2.3, "roomiest_hole_radius_in_the_bulk_A": 2.0, "repeat_in_coincidence_cells": 1, "found_by": "A search of 11,416 trials on interatomic potentials, ranked by the learned PET-MAD, varied the grains' slide, the boundary's number of atoms and its repeat, at the crystal's composition. r²SCAN relaxed the lowest candidates, and this is the lowest of those that ended soundly, or the simplest that ties with it."}, "in_the_perfect_crystal": [{"defect": "O on a site", "searched": {"PET-MAD": {"starts": 5, "forms": 1}, "r²SCAN": {"forms": 1}}, "forms": [{"form": "A", "O": {"neighbours_A": {"Al": [1.79, 1.8, 1.8]}, "next_atom_beyond_those_A": 3.31, "Voronoi_volume_A3": 13.9, "from_the_nearest_Al_site_A": 1.72}, "over_the_lowest_form_eV": {"r²SCAN": 0.0}}], "lowest_form_over_the_lowest_state_of_O_here_eV": {"r²SCAN": 0.62, "PBEsol": 0.69, "RPBE": 0.5}}, {"defect": "O as an interstitial", "searched": {"PET-MAD": {"starts": 19, "forms": 1, "paths": 5}, "r²SCAN": {"forms": 1, "paths": 1}}, "forms": [{"form": "A", "O": {"neighbours_A": {"Al": [1.86, 1.86, 1.86, 1.87]}, "next_atom_beyond_those_A": 3.32, "Voronoi_volume_A3": 10.1}, "over_the_lowest_form_eV": {"r²SCAN": 0.0}}], "lowest_form_over_the_lowest_state_of_O_here_eV": {"r²SCAN": 0.0, "PBEsol": 0.0, "RPBE": 0.0}, "main_hops": [{"hop": 1, "between_forms": ["A", "A"], "atoms_that_move_A": [["O", 2.0]], "O_at_the_top": {"neighbours_A": {"Al": [1.8, 1.8, 2.08, 2.08]}, "next_atom_beyond_those_A": 2.84, "Voronoi_volume_A3": 9.9}, "top_over_its_two_ends_eV": {"r²SCAN": [1.24, 1.24]}, "top_over_the_lowest_form_eV": {"r²SCAN": 1.24}}], "lowest_route_in_any_direction": {"hops_in_a_repeat": 2, "repeat_A": 2.83, "highest_hop": 1, "migration_barrier_eV": {"r²SCAN": 1.24, "PBEsol": 1.04, "RPBE": 1.01}}}], "at_the_boundary": [{"defect": "O on a site", "searched": {"PET-MAD": {"starts": 24, "forms": 8}, "r²SCAN": {"forms": 4}}, "forms": [{"form": "A", "O": {"height_A": 0.92, "neighbours_A": {"Al": [1.79, 1.81, 1.82]}, "next_atom_beyond_those_A": 3.16, "Voronoi_volume_A3": 14.4, "from_the_nearest_Al_site_A": 1.65}, "over_the_lowest_form_eV": {"r²SCAN": 0.0}}, {"form": "B", "O": {"height_A": 0.0, "neighbours_A": {"Al": [1.79, 1.79, 1.83]}, "next_atom_beyond_those_A": 3.11, "Voronoi_volume_A3": 14.4, "from_the_nearest_Al_site_A": 1.63}, "over_the_lowest_form_eV": {"r²SCAN": 0.05}}, {"form": "C", "O": {"height_A": 0.99, "neighbours_A": {"Al": [1.81, 1.81, 1.82]}, "next_atom_beyond_those_A": 3.27, "Voronoi_volume_A3": 14.0, "from_the_nearest_Al_site_A": 1.65}, "over_the_lowest_form_eV": {"r²SCAN": 0.09}}], "lowest_form_over_the_lowest_state_of_O_here_eV": {"r²SCAN": 0.4, "PBEsol": 0.55, "RPBE": 0.35}}, {"defect": "O as an interstitial", "searched": {"PET-MAD": {"starts": 69, "forms": 17, "paths": 744}, "r²SCAN": {"forms": 9, "paths": 21, "further_tops_looked_at": 28}}, "forms": [{"form": "A", "O": {"height_A": 0.98, "neighbours_A": {"Al": [1.86, 1.9, 1.91, 1.93]}, "next_atom_beyond_those_A": 3.26, "Voronoi_volume_A3": 10.8}, "over_the_lowest_form_eV": {"r²SCAN": 0.0}}, {"form": "B", "O": {"height_A": 1.53, "neighbours_A": {"Al": [1.87, 1.91, 1.91, 1.94]}, "next_atom_beyond_those_A": 3.28, "Voronoi_volume_A3": 11.0}, "over_the_lowest_form_eV": {"r²SCAN": 0.03}}, {"form": "C", "O": {"height_A": 0.01, "neighbours_A": {"Al": [1.8, 1.8, 1.8]}, "next_atom_beyond_those_A": 3.22, "Voronoi_volume_A3": 12.9}, "over_the_lowest_form_eV": {"r²SCAN": 0.14}}, {"form": "D", "O": {"height_A": 0.29, "neighbours_A": {"Al": [1.87, 1.88, 1.95, 1.99]}, "next_atom_beyond_those_A": 2.81, "Voronoi_volume_A3": 11.2}, "over_the_lowest_form_eV": {"r²SCAN": 0.52}}, {"form": "E", "O": {"height_A": 0.25, "neighbours_A": {"Al": [1.87, 1.9, 1.94, 1.97]}, "next_atom_beyond_those_A": 2.89, "Voronoi_volume_A3": 11.0}, "over_the_lowest_form_eV": {"r²SCAN": 0.52}}, {"form": "F", "O": {"height_A": 0.63, "neighbours_A": {"Al": [1.78, 1.88, 1.88]}, "next_atom_beyond_those_A": 2.7, "Voronoi_volume_A3": 12.6}, "over_the_lowest_form_eV": {"r²SCAN": 0.56}}], "lowest_form_over_the_lowest_state_of_O_here_eV": {"r²SCAN": 0.0, "PBEsol": 0.0, "RPBE": 0.0}, "main_hops": [{"hop": 1, "between_forms": ["C", "C"], "atoms_that_move_A": [["O", 1.9]], "O_at_the_top": {"height_A": 0.0, "neighbours_A": {"Al": [1.8, 1.8, 2.11, 2.11]}, "next_atom_beyond_those_A": 3.0, "Voronoi_volume_A3": 11.0}, "top_over_its_two_ends_eV": {"r²SCAN": [0.49, 0.49]}, "top_over_the_lowest_form_eV": {"r²SCAN": 0.63}}, {"hop": 2, "between_forms": ["D", "E"], "atoms_that_move_A": [["O", 0.81]], "O_at_the_top": {"height_A": 0.04, "neighbours_A": {"Al": [1.88, 2.02, 2.08, 2.09, 2.14]}, "next_atom_beyond_those_A": 3.38, "Voronoi_volume_A3": 10.8}, "top_over_its_two_ends_eV": {"r²SCAN": [0.13, 0.12]}, "top_over_the_lowest_form_eV": {"r²SCAN": 0.65}}, {"hop": 3, "between_forms": ["F", "C"], "atoms_that_move_A": [["O", 1.22]], "O_at_the_top": {"height_A": 0.3, "neighbours_A": {"Al": [1.79, 1.88, 1.98, 2.29]}, "next_atom_beyond_those_A": 3.05, "Voronoi_volume_A3": 12.1}, "top_over_its_two_ends_eV": {"r²SCAN": [0.15, 0.58]}, "top_over_the_lowest_form_eV": {"r²SCAN": 0.72}}, {"hop": 4, "between_forms": ["C", "F"], "atoms_that_move_A": [["O", 1.23]], "O_at_the_top": {"height_A": 0.29, "neighbours_A": {"Al": [1.79, 1.88, 1.97, 2.28]}, "next_atom_beyond_those_A": 3.05, "Voronoi_volume_A3": 12.1}, "top_over_its_two_ends_eV": {"r²SCAN": [0.58, 0.16]}, "top_over_the_lowest_form_eV": {"r²SCAN": 0.72}}, {"hop": 5, "between_forms": ["A", "E"], "atoms_that_move_A": [["O", 2.15]], "O_at_the_top": {"height_A": 0.07, "neighbours_A": {"Al": [1.81, 1.84, 1.87]}, "next_atom_beyond_those_A": 2.58, "Voronoi_volume_A3": 11.7}, "top_over_its_two_ends_eV": {"r²SCAN": [0.81, 0.28]}, "top_over_the_lowest_form_eV": {"r²SCAN": 0.81}}, {"hop": 6, "between_forms": ["C", "D"], "atoms_that_move_A": [["O", 1.83]], "O_at_the_top": {"height_A": 0.36, "neighbours_A": {"Al": [1.79, 1.83, 1.89]}, "next_atom_beyond_those_A": 2.76, "Voronoi_volume_A3": 11.8}, "top_over_its_two_ends_eV": {"r²SCAN": [0.78, 0.41]}, "top_over_the_lowest_form_eV": {"r²SCAN": 0.93}}], "lowest_route_along_[001]": {"hops_in_a_repeat": 3, "repeat_A": {"[001]": 3.99, "[1-30]": 0.0}, "highest_hop": 4, "migration_barrier_eV": {"r²SCAN": 0.72, "PBEsol": 0.63, "RPBE": 0.58}}, "lowest_route_along_[1-30]": {"hops_in_a_repeat": 6, "repeat_A": {"[001]": 0.0, "[1-30]": 6.32}, "highest_hop": 6, "migration_barrier_eV": {"r²SCAN": 0.93, "PBEsol": 0.81, "RPBE": 0.73}}}], "result": {"in the perfect crystal": {"carried_in_r²SCAN_by": "O as an interstitial", "activation_energy_eV": {"r²SCAN": 1.24, "PBEsol": 1.04, "RPBE": 1.01}}, "along [001]": {"carried_in_r²SCAN_by": "O as an interstitial", "activation_energy_eV": {"r²SCAN": 0.72, "PBEsol": 0.63, "RPBE": 0.58}}, "along [1-30]": {"carried_in_r²SCAN_by": "O as an interstitial", "activation_energy_eV": {"r²SCAN": 0.93, "PBEsol": 0.81, "RPBE": 0.73}}, "segregation_energy_eV_negative_if_bound": {"r²SCAN": -0.2, "PBEsol": -0.11, "RPBE": -0.11}, "easiest_top_over_the_lowest_state_in_the_perfect_crystal_eV": {"r²SCAN": 0.52, "PBEsol": 0.52, "RPBE": 0.46}, "easiest_direction_less_the_perfect_crystal_eV": {"r²SCAN": -0.52, "PBEsol": -0.41, "RPBE": -0.43}, "agreement": "The methods agree on the sign. In r²SCAN, PBEsol and RPBE the activation energy is lower along the boundary. They span 0.11 eV, or 21% of the largest.", "with_the_segregation_energy_counted": {"about": "That difference plus the segregation energy is the change in the activation energy of the flux of O, while it's dilute and in equilibrium with the perfect crystal. A strongly bound one soon fills its sites, and then gains less.", "easiest_direction_less_the_perfect_crystal_eV": {"r²SCAN": -0.71, "PBEsol": -0.52, "RPBE": -0.54}, "agreement": "The methods agree on the sign. In r²SCAN, PBEsol and RPBE that flux has a lower activation energy along the boundary. They span 0.19 eV, or 27% of the largest."}, "log10_rates": {"about": "The common logarithm of (kT/h) exp(−E/kT), per second, with that activation energy as E. The prefactor is assumed, and entropies and correlation are left out, so it may be off by a few powers of ten.", "at_100_C": {"easiest direction": {"r²SCAN": 3.2, "PBEsol": 4.4, "RPBE": 5.1, "spread": 1.9}, "perfect crystal": {"r²SCAN": -3.9, "PBEsol": -1.2, "RPBE": -0.8, "spread": 3.1}}, "at_400_C": {"easiest direction": {"r²SCAN": 7.8, "PBEsol": 8.4, "RPBE": 8.8, "spread": 1.0}, "perfect crystal": {"r²SCAN": 3.9, "PBEsol": 5.4, "RPBE": 5.6, "spread": 1.7}}}}, "structures": {"of": "O as an interstitial, at the boundary, relaxed in r²SCAN", "cell_A": [[7.9893, 6.3161, 0.0], [-7.9893, 6.3161, 0.0], [0.0, 0.0, 28.652]], "boundary_at_z_A": 14.33, "symbols": "Al Al Al Al Al Al Al Al Al Al Al Al Al Al Al Al Al Al Al Al Al Al Al Al Al Al Al Al Al Al Al Al Al Al Al Al Al Al Al Al Al Al Al Al Al Al Al Al Al Al Al Al Al Al Al Al Al Al Al Al Al Al Al Al Al Al Al Al Al Al Al Al Al Al Al Al Al Al Al Al Al Al Al Al Al Al Al Al Al Al Al Al Al Al Al Al Al Al Al Al Al Al Al Al Al Al Al Al Al Al Al Al Al Al Al Al Al Al Al Al Al Al Al Al Al Al Al Al Al Al Al Al Al Al Al Al Al Al Al Al Al Al Al Al Al Al Al Al Al Al Al Al Al Al Al Al Al Al Al Al Al Al Al Al Al Al Al Al Al Al Al Al Al Al Al Al O", "lowest_form_A": [[-1.0, 7.19, 0.0], [-3.0, 9.24, 0.0], [-3.0, 11.72, 1.29], [-1.0, 9.78, 1.79], [-1.0, 9.78, 26.86], [-3.0, 11.72, 27.37], [3.0, 0.87, 0.0], [1.0, 2.93, 0.0], [1.0, 5.41, 1.29], [3.0, 3.46, 1.79], [3.0, 3.46, 26.86], [1.0, 5.41, 27.37], [3.0, 7.19, 0.0], [1.0, 9.24, 0.0], [1.0, 11.72, 1.29], [3.0, 9.78, 1.79], [3.0, 9.78, 26.86], [1.0, 11.72, 27.37], [6.99, 7.19, 0.0], [4.99, 9.24, 0.0], [4.99, 11.72, 1.29], [6.99, 9.78, 1.79], [6.99, 9.78, 26.86], [4.99, 11.72, 27.37], [-3.0, 7.89, 2.37], [-1.0, 12.35, 3.03], [-2.99, 10.42, 3.72], [-1.0, 8.53, 4.29], [-2.99, 6.64, 4.94], [-0.99, 11.07, 5.56], [-2.99, 9.17, 6.2], [-0.99, 7.27, 6.82], [-2.99, 11.69, 7.47], [-0.98, 9.81, 8.09], [-2.99, 7.91, 8.72], [-0.98, 12.33, 9.37], [-2.98, 10.44, 10.01], [-0.99, 8.57, 10.56], [-2.98, 6.62, 11.26], [-0.98, 11.08, 11.94], [-2.96, 9.18, 12.5], [-0.98, 7.3, 13.0], [-2.96, 11.76, 14.3], [-0.98, 9.71, 14.33], [-0.97, 7.17, 15.59], [-2.98, 9.14, 16.14], [-0.99, 11.03, 16.73], [-2.98, 6.58, 17.36], [-0.99, 8.5, 18.05], [-2.99, 10.39, 18.65], [-0.99, 12.28, 19.3], [-2.99, 7.86, 19.92], [-0.99, 9.76, 20.55], [-2.99, 11.66, 21.18], [-1.0, 7.25, 21.82], [-2.99, 9.14, 22.45], [-1.0, 11.05, 23.08], [-3.0, 6.63, 23.72], [-1.0, 8.52, 24.36], [-2.99, 10.4, 24.94], [-1.0, 12.34, 25.62], [-3.0, 7.88, 26.28], [1.0, 1.57, 2.38], [3.0, 6.03, 3.03], [1.0, 4.1, 3.72], [3.0, 2.22, 4.29], [1.0, 0.33, 4.94], [3.01, 4.76, 5.57], [1.0, 2.85, 6.21], [3.01, 0.96, 6.83], [1.01, 5.38, 7.47], [3.01, 3.48, 8.1], [1.01, 1.58, 8.73], [3.02, 6.01, 9.36], [1.01, 4.12, 10.01], [3.02, 2.22, 10.57], [1.03, 0.3, 11.27], [3.06, 4.75, 11.92], [1.07, 2.85, 12.5], [3.02, 0.92, 13.04], [1.06, 5.46, 14.44], [3.06, 3.37, 14.33], [3.0, 0.89, 15.62], [1.01, 2.82, 16.17], [3.01, 4.72, 16.72], [1.01, 0.26, 17.38], [3.01, 2.19, 18.06], [1.01, 4.08, 18.65], [3.0, 5.97, 19.29], [1.01, 1.55, 19.92], [3.0, 3.45, 20.56], [1.0, 5.35, 21.18], [3.0, 0.93, 21.82], [1.0, 2.83, 22.45], [3.0, 4.73, 23.08], [1.0, 0.31, 23.71], [3.0, 2.2, 24.36], [1.0, 4.09, 24.93], [3.0, 6.02, 25.62], [1.0, 1.57, 26.28], [1.0, 7.89, 2.37], [3.0, 12.35, 3.03], [1.0, 10.42, 3.72], [3.0, 8.53, 4.29], [1.0, 6.64, 4.94], [3.0, 11.07, 5.57], [1.0, 9.17, 6.2], [3.01, 7.27, 6.83], [1.01, 11.7, 7.47], [3.01, 9.8, 8.09], [1.01, 7.9, 8.72], [3.01, 12.31, 9.35], [1.02, 10.44, 10.01], [3.01, 8.55, 10.59], [1.01, 6.65, 11.22], [3.01, 11.07, 11.95], [1.02, 9.21, 12.51], [2.96, 7.2, 13.04], [1.02, 11.74, 14.33], [3.0, 9.67, 14.33], [3.03, 7.2, 15.63], [1.01, 9.14, 16.13], [3.0, 11.04, 16.71], [1.02, 6.58, 17.39], [2.99, 8.51, 18.09], [1.0, 10.39, 18.64], [3.01, 12.28, 19.28], [1.0, 7.86, 19.92], [3.0, 9.77, 20.56], [1.01, 11.66, 21.18], [3.0, 7.25, 21.82], [1.0, 9.14, 22.45], [3.0, 11.05, 23.08], [1.0, 6.63, 23.71], [3.0, 8.52, 24.36], [1.0, 10.4, 24.94], [3.0, 12.34, 25.62], [1.0, 7.88, 26.28], [5.0, 7.89, 2.37], [6.99, 12.34, 3.03], [5.0, 10.42, 3.72], [6.99, 8.53, 4.3], [5.0, 6.65, 4.94], [7.0, 11.07, 5.57], [5.0, 9.17, 6.2], [7.0, 7.27, 6.83], [4.99, 11.7, 7.46], [7.0, 9.8, 8.09], [5.01, 7.9, 8.74], [6.99, 12.33, 9.34], [5.0, 10.43, 10.0], [7.02, 8.57, 10.6], [5.01, 6.64, 11.28], [6.96, 11.12, 11.89], [4.99, 9.18, 12.5], [7.02, 7.24, 13.04], [4.93, 11.75, 14.32], [6.84, 9.63, 14.43], [7.0, 7.19, 15.63], [4.95, 9.11, 16.22], [7.0, 11.02, 16.74], [5.01, 6.56, 17.41], [6.99, 8.5, 18.09], [4.99, 10.4, 18.66], [7.0, 12.29, 19.29], [5.0, 7.86, 19.93], [7.0, 9.77, 20.56], [5.0, 11.67, 21.18], [6.99, 7.24, 21.83], [4.99, 9.15, 22.45], [6.99, 11.05, 23.08], [5.0, 6.63, 23.72], [6.99, 8.52, 24.36], [5.0, 10.4, 24.94], [6.99, 12.34, 25.62], [4.99, 7.88, 26.28], [0.05, 4.23, 13.34]], "top_of_the_easiest_route_A": [[-1.0, 7.19, 0.0], [-3.0, 9.24, 0.0], [-3.0, 11.72, 1.29], [-1.0, 9.78, 1.79], [-1.0, 9.78, 26.86], [-3.0, 11.72, 27.37], [3.0, 0.87, 0.0], [1.0, 2.93, 0.0], [1.0, 5.41, 1.29], [3.0, 3.46, 1.79], [3.0, 3.46, 26.86], [1.0, 5.41, 27.37], [3.0, 7.19, 0.0], [1.0, 9.24, 0.0], [1.0, 11.72, 1.29], [3.0, 9.78, 1.79], [3.0, 9.78, 26.86], [1.0, 11.72, 27.37], [6.99, 7.19, 0.0], [4.99, 9.24, 0.0], [4.99, 11.72, 1.29], [6.99, 9.78, 1.79], [6.99, 9.78, 26.86], [4.99, 11.72, 27.37], [-3.0, 7.89, 2.37], [-1.0, 12.34, 3.03], [-3.0, 10.41, 3.71], [-1.01, 8.53, 4.29], [-3.01, 6.64, 4.93], [-1.01, 11.06, 5.56], [-3.0, 9.16, 6.2], [-1.01, 7.26, 6.83], [-3.01, 11.68, 7.45], [-1.01, 9.78, 8.08], [-3.01, 7.87, 8.73], [-0.98, 12.3, 9.33], [-3.01, 10.39, 9.98], [-1.01, 8.55, 10.6], [-3.0, 6.61, 11.28], [-1.03, 11.12, 11.96], [-3.0, 9.2, 12.53], [-1.0, 7.24, 13.04], [-2.93, 11.42, 14.88], [-0.94, 9.67, 14.34], [-0.93, 7.2, 15.62], [-2.96, 9.04, 16.2], [-0.91, 11.04, 16.76], [-2.95, 6.55, 17.39], [-0.95, 8.51, 18.08], [-2.94, 10.4, 18.66], [-0.95, 12.28, 19.31], [-2.95, 7.86, 19.92], [-0.96, 9.77, 20.57], [-2.96, 11.67, 21.19], [-0.97, 7.24, 21.83], [-2.97, 9.15, 22.45], [-0.98, 11.05, 23.09], [-2.97, 6.63, 23.72], [-0.98, 8.52, 24.36], [-2.98, 10.4, 24.94], [-0.99, 12.34, 25.62], [-2.99, 7.88, 26.28], [1.0, 1.57, 2.37], [2.99, 6.03, 3.03], [0.99, 4.1, 3.71], [2.99, 2.22, 4.29], [0.99, 0.32, 4.93], [2.99, 4.74, 5.56], [0.98, 2.84, 6.2], [2.98, 0.94, 6.83], [0.97, 5.36, 7.46], [2.98, 3.46, 8.08], [0.98, 1.58, 8.74], [2.94, 5.98, 9.29], [0.98, 4.1, 10.0], [2.98, 2.2, 10.58], [0.91, 0.32, 11.34], [2.94, 4.71, 11.86], [0.97, 2.82, 12.53], [3.0, 0.92, 13.03], [1.1, 5.53, 14.32], [2.99, 3.36, 14.32], [3.0, 0.87, 15.62], [1.06, 2.89, 16.15], [3.04, 4.74, 16.75], [1.08, 0.27, 17.46], [3.03, 2.2, 18.08], [1.03, 4.09, 18.66], [3.04, 5.98, 19.3], [1.04, 1.55, 19.95], [3.03, 3.46, 20.56], [1.03, 5.35, 21.19], [3.02, 0.93, 21.84], [1.02, 2.83, 22.46], [3.02, 4.73, 23.09], [1.02, 0.31, 23.72], [3.01, 2.2, 24.37], [1.01, 4.09, 24.94], [3.0, 6.02, 25.62], [1.0, 1.57, 26.28], [0.99, 7.89, 2.37], [2.99, 12.34, 3.03], [0.99, 10.41, 3.72], [2.98, 8.53, 4.28], [0.99, 6.64, 4.93], [2.99, 11.06, 5.56], [0.99, 9.16, 6.2], [2.98, 7.27, 6.81], [0.99, 11.69, 7.47], [2.98, 9.8, 8.09], [0.98, 7.9, 8.72], [2.96, 12.32, 9.38], [0.97, 10.43, 10.01], [2.99, 8.54, 10.57], [1.02, 6.63, 11.27], [2.93, 11.1, 11.91], [1.01, 9.16, 12.5], [3.15, 7.2, 12.99], [0.97, 11.74, 14.16], [3.02, 9.71, 14.32], [3.08, 7.25, 15.62], [1.04, 9.16, 16.16], [3.04, 11.03, 16.73], [1.06, 6.6, 17.39], [3.04, 8.51, 18.08], [1.05, 10.4, 18.67], [3.05, 12.28, 19.32], [1.04, 7.86, 19.94], [3.04, 9.77, 20.57], [1.03, 11.67, 21.2], [3.03, 7.24, 21.83], [1.03, 9.15, 22.46], [3.02, 11.05, 23.09], [1.02, 6.63, 23.72], [3.01, 8.52, 24.37], [1.01, 10.4, 24.94], [3.0, 12.34, 25.62], [1.0, 7.88, 26.28], [4.99, 7.89, 2.37], [6.98, 12.34, 3.03], [4.99, 10.41, 3.71], [6.98, 8.53, 4.29], [4.98, 6.64, 4.93], [6.98, 11.06, 5.56], [4.98, 9.17, 6.18], [6.98, 7.26, 6.82], [4.98, 11.69, 7.46], [6.98, 9.78, 8.1], [4.98, 7.92, 8.67], [6.99, 12.32, 9.37], [4.99, 10.45, 9.98], [6.96, 8.52, 10.64], [4.95, 6.59, 11.0], [7.04, 11.09, 11.94], [4.96, 9.39, 12.45], [6.31, 7.16, 13.23], [5.03, 11.76, 14.37], [7.0, 9.67, 14.31], [7.24, 7.23, 15.66], [5.05, 9.16, 16.17], [7.05, 11.04, 16.71], [5.08, 6.6, 17.42], [7.05, 8.52, 18.09], [5.04, 10.39, 18.66], [7.03, 12.29, 19.29], [5.03, 7.87, 19.93], [7.03, 9.77, 20.57], [5.03, 11.67, 21.2], [7.02, 7.25, 21.84], [5.02, 9.15, 22.46], [7.02, 11.05, 23.09], [5.01, 6.63, 23.72], [7.01, 8.52, 24.37], [5.01, 10.4, 24.94], [7.0, 12.34, 25.62], [5.0, 7.88, 26.28], [4.59, 6.62, 14.03]]}, "run_times": ["search for forms and paths on the learned potential PET-MAD, 21 runs (108 to 177 atoms): 2 to 3,722 s each on 8 vCPUs (AMD EPYC, Intel Xeon).", "search for forms and paths on the learned potential PET-MAD (177 atoms): 6,656 s on 16 vCPUs (Intel Xeon).", "force constants on the learned potential PET-MAD, from which DFT's optimiser starts, 17 runs (176 to 177 atoms): 58 to 292 s each on 8 vCPUs (AMD EPYC, Intel Xeon).", "r²SCAN relaxations of forms, paths and saddles in the DFT code, 19 runs (176 to 177 atoms): 11 to 102 s each on one H100.", "r²SCAN single point, with a search for lower electronic states, in the DFT code, 15 runs (176 to 177 atoms): 23 to 34 s each on one H100.", "PBEsol stresses of the perfect crystal, for its lattice, in the DFT code (1 atoms): 4 s on 16 vCPUs (AMD EPYC).", "PBEsol single point, with a search for lower electronic states, in the DFT code, 7 runs (176 to 177 atoms): 19 to 24 s each on one H100.", "RPBE stresses of the perfect crystal, for its lattice, in the DFT code (1 atoms): 4 s on 16 vCPUs (AMD EPYC).", "RPBE single point, with a search for lower electronic states, in the DFT code, 7 runs (176 to 177 atoms): 18 to 28 s each on one H100.", "r²SCAN single point, with a search for lower electronic states, in the DFT code, 2 runs (108 to 176 atoms): 71 to 221 s each on 16 vCPUs (AMD EPYC).", "r²SCAN relaxations of forms, paths and saddles in the DFT code, 3 runs (108 to 109 atoms): 75 to 111 s each on 8 vCPUs (AMD EPYC).", "PBEsol single point, with a search for lower electronic states, in the DFT code (108 atoms): 12 s on one H200.", "RPBE single point, with a search for lower electronic states, in the DFT code (108 atoms): 12 s on one H200.", "r²SCAN single point, with a search for lower electronic states, in the DFT code, 3 runs (108 to 109 atoms): 133 to 138 s each on 8 vCPUs (AMD EPYC).", "PBEsol single point, with a search for lower electronic states, in the DFT code, 3 runs (108 to 109 atoms): 65 to 68 s each on 8 vCPUs (AMD EPYC).", "RPBE single point, with a search for lower electronic states, in the DFT code, 3 runs (108 to 109 atoms): 69 to 82 s each on 8 vCPUs (AMD EPYC)."]}